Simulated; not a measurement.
{"formula": "BaCu3O4", "space_group": "Cmmm", "property": "core-level binding energy in X-ray photoemission", "of": {"line": "Ba 3d5/2"}, "method": {"name": "HSE06 without the valence electrons' spin–orbit coupling, with a core electron taken out of one atom in a supercell of 64 atoms, and the valence electrons relaxed (ΔSCF)", "program": "dft", "known_error": "In our tests without moments, this calculation in HSE06 put 15 measured lines of elements past Ti too low by 0.4 to 2.8 eV, and in our runs it put the 3d lines of Ba and Cs about 5 eV below estimates that add r²SCAN's shift to the metal's measured line, so only differences between one element's crystals should be set against measurements."}, "notes": ["The spins were started in the crystal's antiferromagnetic order.", "Counted from the valence band's top, an energy tells as much of that top as of the atom's charge, and a spectrum that is counted from the Fermi level would lie higher.", "The energies are the calculation's own, with no measured line to set their scale. In the supercell, the DFT code's search for a lower state of the electrons was off. Satellites, vibrations and surfaces are left out.", "The remaining notes are on the crystal's structure and ground state.", "r²SCAN can choose the wrong magnetic order, or give one to a crystal that really has none."], "caution": "The crystal's structure or ground state is in some doubt; see the notes after the results.", "structure": {"cell": {"a": 5.508, "b": 10.973, "c": 3.955}, "sites": [["Ba", "2a", 0, 0, 0], ["Cu", "2c", 0.5, 0, 0.5], ["Cu", "4j", 0, 0.2472, 0.5], ["O", "8q", 0.2425, 0.3721, 0.5]], "relaxed_in": "r²SCAN", "starting_structure": "a calculated one from the Materials Project"}, "values": {"binding_energy_from_the_valence_band_top_eV": 774.31, "counted_from": "the valence band's top"}, "ground_state": {"method": "r²SCAN", "program": "dft", "energy_above_hull_meV_per_atom": 11, "magnetic_order": "antiferromagnetic"}, "notes_on_the_results": {"notes": ["The same calculation in plain r²SCAN gives 778.05 eV. Part of that difference is the core's own, and alike in all of the element's crystals.", "The hole leaves the supercell charged. The DFT code adds 0.34 eV for its periodic images, with the electrons' permittivity of 3.3 to 8.5 that it gives in PBEsol+U.", "The remaining notes are on the crystal's structure and ground state.", "Learned potentials relaxed some other structures of this formula and put them higher, and DFT didn't calculate them, so one may still be lower.", "Without a U, the gap in r²SCAN of a compound with moments on an open d shell can be several times too narrow."]}, "run_times": {"this_property": ["HSE06 single point (16 atoms, 48 k-points, spin-polarised): 2.1 min on 16 vCPUs (AMD EPYC).", "PBEsol+U DFPT permittivity and Born charges with their ground state (16 atoms, 160 k-points, 640-point k-mesh for the field's response in a reduced basis, spin-polarised): 5.7 min on 16 vCPUs (AMD EPYC).", "pydefect, image-charge correction: 1 s on 4 vCPUs (Intel Xeon).", "HSE06 ΔSCF core-level binding energy from a ground state and a core-hole run (64 atoms, 8 k-points, spin-polarised): 45 min on 32 vCPUs (AMD EPYC).", "r²SCAN single point (16 atoms, 32 k-points, spin-polarised): 41 s on 4 vCPUs (AMD EPYC).", "r²SCAN ΔSCF core-level binding energy from a ground state and a core-hole run (64 atoms, 8 k-points, spin-polarised): 5.4 min on 16 vCPUs (Intel Xeon).", "Together these used 28 vCPU-hours."]}}